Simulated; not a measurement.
{"conductor": "OsAl (CsCl type)", "space_group": "Pm-3m (221)", "shape": "a free-standing wire along [111]", "atoms_in_the_bare_cut's_repeat": "Al10Os10", "nominal_diameter_nm_at_r²SCAN's_lattice": 0.81, "series": ["The wires of OsAl (CsCl type) along [111]", "Conductors' bare wires of about 0.8 nm in diameter"], "about": "The ballistic conductance counts the channels that are open along the current, with the atoms at rest. It's the most that this perfect periodic structure could pass, with ideal contacts, and isn't a resistivity: a real line conducts far less once it's longer than a mean free path, and roughness can scatter its surface's states most.", "method": "Plane-wave PAW DFT in VASP, in r²SCAN, PBEsol and RPBE, at 450 eV, with the datasets Al and Os, about 11 Å of vacuum and no dipole correction. The structure is r²SCAN's, and in PBEsol and RPBE it's scaled evenly to that method's own bulk volume, without being relaxed again. The self-consistent run, which gives the work function, has a Gaussian smearing of 0.06 eV, and k-points that span 60 Å or more. In its fixed potential we took the bands and their slopes at 39 k-points in r²SCAN, on a mesh that is 3 times as fine near the Fermi level. Our own script then continued each level linearly across its cell of that mesh, found the chemical potential at 300 K, and averaged the number of open channels over the electrons' energies. The bulk's values are calculated likewise, along the same direction. The nominal diameter and cross-section are those of a cylinder that holds the conductor's atoms at the bulk's mean volume for an atom. The excess energy is at 0 K, over as much of the bulk crystal as its atoms make. 1 fΩ m² is 10⁻¹⁵ Ω m², and one quantum is 77.5 µS.", "structure_found_by": "Of the round cuts of about this diameter through the crystal, we took the one that breaks the fewest bonds for its girth and keeps near the formula, by a count of bonds and not by DFT. It keeps r²SCAN's bulk lattice along its axis, in the shortest repeat. PBEsol relaxed all its atoms, both as cut and from a shaken start with no symmetry. The shaken one ended 0.191 eV lower, and r²SCAN then relaxed that. Longer repeats and other packings weren't searched, so it needn't be the lowest form, and a real wire might reconstruct or break up. r²SCAN's relaxation has 0.1 eV of smearing, and k-points that span 80 Å or more. With those it also tried a start with parallel moments and one with mixed signs. The cell is 0.011 eV lower with moments, so it was relaxed again with them. r²SCAN's final run at that structure had a largest moment of 0.27 μB and a conductance along [111] of 0.505 per fΩ m². Another start ended in a different state, 8.6 meV higher, with a largest moment of 0.55 μB. We then relaxed the wire once more from that start, with k-points that span 150 Å and the final run's smearing, and with each stage taking the last one's density. On those k-points it ended 10 meV below the earlier structure, which wasn't relaxed again, and on the final run's it lay 5 meV below the first state. The results are all at this last structure, where the other methods start from its moments, and take a start from larger ones only if it ends over 3 meV lower. Another magnetic order may be lower still.", "tests": "Our sums gave free electrons' exact conductance within 1% in one, two and three dimensions, but they can miscount at a node or a small gap, usually upwards, unless the mesh there is very fine. Several metals' bulk conductances are within about 1% of those that a second code, our DFT code, gave by another method, and CoSi's and CuAl2's within 3%. A finer mesh moved most tested bulks' by at most about 1%. In six wires, of Cu, Ru, Mo, NiAl, CoSi and NbAs, a cutoff of 600 eV, 5 Å more vacuum or denser k-points in the self-consistent run moved r²SCAN's conductance by at most 1.3%, its excess energy by 0.2% and its work function by 0.09 eV (2%). Two other settings matter more. ", "lab_check": "The conductance hasn't been checked against measurements. The work functions missed our check, on 24 clean faces of ten elements, in films of 1.5 nm or more, against Derry, Kern and Worth's recommended values (as arXiv:1902.07811 quotes them). On average r²SCAN's were 0.28 eV (5.9%) off, PBEsol's 0.20 eV (4.2%) and RPBE's 0.41 eV (8.7%), mostly too low, where our mark was 5%. Their changes between faces were 38 to 43% off, against a mark of 35%, though about 89% had the right sign.", "doubts": ["Some of these results are doubtful; see the notes after them."], "results": {"r²SCAN": {"ballistic_conductance_along": {"[111]": {"in_quanta_of_2e2_over_h": 4.39, "per_area_of_the_cross_section_per_fOhm_m2": 0.655, "the_bulk's_per_fOhm_m2": 1.38, "over_the_bulk's": 0.475, "quanta_with_the_chemical_potential_shifted_by_eV": {"-0.2": 4.7, "-0.1": 3.92, "+0.1": 4.29, "+0.2": 3.5}, "percent_in_the_up_spin": 46, "conductivity_over_the_bulk's_if_all_states_had_one_lifetime": 0.233}}, "density_of_states_at_the_chemical_potential_per_eV_and_atom_of_the_conductor": 0.474, "the_bulk's_density_of_states": 0.623, "work_function_eV": 4.8, "excess_energy_eV_per_atom": 1.168, "excess_energy_per_nominal_surface_J_m2": 2.82, "moments_in_the_atoms'_spheres_muB": {"least": -0.2, "most": 0.72, "sum": 0.68}}, "PBEsol": {"lengths_scaled_by": 0.9991, "ballistic_conductance_along": {"[111]": {"in_quanta_of_2e2_over_h": 4.27, "per_area_of_the_cross_section_per_fOhm_m2": 0.639, "the_bulk's_per_fOhm_m2": 1.39, "over_the_bulk's": 0.459, "quanta_with_the_chemical_potential_shifted_by_eV": {"-0.2": 4.14, "-0.1": 4.61, "+0.1": 3.78, "+0.2": 3.79}, "percent_in_the_up_spin": 48, "conductivity_over_the_bulk's_if_all_states_had_one_lifetime": 0.199}}, "density_of_states_at_the_chemical_potential_per_eV_and_atom_of_the_conductor": 0.749, "the_bulk's_density_of_states": 0.643, "work_function_eV": 4.85, "excess_energy_eV_per_atom": 1.179, "excess_energy_per_nominal_surface_J_m2": 2.85, "moments_in_the_atoms'_spheres_muB": {"least": -0.02, "most": 0.19, "sum": 0.3}}, "RPBE": {"lengths_scaled_by": 1.0117, "ballistic_conductance_along": {"[111]": {"in_quanta_of_2e2_over_h": 4.23, "per_area_of_the_cross_section_per_fOhm_m2": 0.617, "the_bulk's_per_fOhm_m2": 1.35, "over_the_bulk's": 0.456, "quanta_with_the_chemical_potential_shifted_by_eV": {"-0.2": 4.1, "-0.1": 4.63, "+0.1": 4.03, "+0.2": 3.65}, "percent_in_the_up_spin": 48, "conductivity_over_the_bulk's_if_all_states_had_one_lifetime": 0.209}}, "density_of_states_at_the_chemical_potential_per_eV_and_atom_of_the_conductor": 0.634, "the_bulk's_density_of_states": 0.683, "work_function_eV": 4.66, "excess_energy_eV_per_atom": 1.001, "excess_energy_per_nominal_surface_J_m2": 2.36, "moments_in_the_atoms'_spheres_muB": {"least": -0.06, "most": 0.37, "sum": 0.54}}, "PBEsol+SOC": {"no_result": "It's magnetic in PBEsol, and we added spin–orbit coupling only where there are no moments."}}, "agreement_on_the_conductance_per_area": {"[111]": {"range_across_methods_as_percent_of_their_mean": 6, "it_is": "below the bulk's in every method"}}, "inside_the_wire": {"about": "In r²SCAN. The shares of the conductance along [111] weigh each state by its projections on the atoms' spheres, which favour d orbitals.", "a_bond_joins_atoms_of_the_ideal_cut_within_A": 3.12, "percent_of_the_bulk's_bonds_lost": 31, "mean_change_in_a_bond's_length_percent": 0.2, "widest_distance_across_between_nuclei_A": 7.4, "percent_of_atoms_that_lost_a_bond": 80, "percent_of_the_conductance_on_those": 85}, "structure_in_r²SCAN": {"repeat_A": [[5.192, 0.0, 0.0]], "currents'_directions": {"[111]": [1.0, 0.0, 0.0]}, "atoms_A": [["Al", 0.685, 5.139, 6.942], ["Os", 3.219, 5.161, 6.903], ["Os", 4.462, 4.061, 8.834], ["Al", 1.924, 4.083, 8.796], ["Al", 3.384, 2.369, 6.831], ["Os", 0.767, 2.685, 6.883], ["Al", 3.383, 6.647, 9.267], ["Os", 0.767, 6.442, 9.023], ["Al", 1.972, 7.55, 6.933], ["Os", 4.514, 7.237, 6.884], ["Al", 1.973, 3.917, 4.863], ["Os", 4.515, 4.119, 5.108], ["Al", 3.163, 6.522, 4.514], ["Os", 0.58, 6.328, 4.854], ["Al", -0.425, 1.402, 8.908], ["Os", 2.163, 1.69, 9.026], ["Os", 2.163, 5.106, 10.973], ["Al", -0.425, 5.353, 11.159], ["Os", 0.901, 2.951, 10.783], ["Al", 3.531, 2.846, 10.968]], "their_moments_muB": [0.0, -0.12, 0.11, -0.01, 0.0, -0.06, 0.0, -0.06, 0.0, -0.2, 0.0, -0.2, 0.0, -0.01, 0.0, 0.26, 0.26, 0.0, 0.72, -0.01]}, "notes_on_the_results": {"doubts": ["An atom moved by 0.7 Å from the ideal cut, so this has partly rebuilt itself, and may no longer have the named faces or the crystal's packing.", "It has moments in r²SCAN, unlike the bulk in these runs. r²SCAN tends to overestimate a metal's moments, so they may be too large or spurious.", "The methods differ by over half on the largest moment, which is part of their spread.", "In r²SCAN two starts ended in different states of the spins, and this is the lowest that we found."]}, "run_times": ["r²SCAN relaxation of a bulk crystal, in VASP (2 atoms): 13 s on 16 vCPUs (AMD EPYC).", "r²SCAN bands of a bulk crystal, in VASP (2 atoms): 427 s on 16 vCPUs (AMD EPYC).", "PBEsol relaxation of a bulk crystal, in VASP, 2 runs (2 atoms): 7 to 10 s each on 16 vCPUs (AMD EPYC, Intel Xeon).", "PBEsol bands of a bulk crystal, in VASP (2 atoms): 176 s on 16 vCPUs (AMD EPYC).", "RPBE relaxation of a bulk crystal, in VASP, 2 runs (2 atoms): 8 to 12 s each on 16 vCPUs (AMD EPYC).", "RPBE bands of a bulk crystal, in VASP (2 atoms): 134 s on 16 vCPUs (Intel Xeon).", "PBEsol bands with spin–orbit coupling of a bulk crystal, in VASP (2 atoms): 697 s on 16 vCPUs (AMD EPYC).", "PBEsol relaxation of a wire, in VASP, which ended unfinished (20 atoms): 580 s on 32 vCPUs (AMD EPYC).", "PBEsol relaxation of a wire, in VASP, 2 runs (20 atoms): 130 to 375 s each on 32 vCPUs (AMD EPYC, Intel Xeon).", "r²SCAN relaxation of a wire, in VASP, 2 runs (20 atoms): 341 to 409 s each on 32 vCPUs (AMD EPYC).", "r²SCAN single point of a wire, in VASP, 7 runs (20 atoms): 334 to 759 s each on 32 vCPUs (AMD EPYC, Intel Xeon).", "r²SCAN relaxation of a wire, in VASP, which ended unfinished (20 atoms): 640 s on 32 vCPUs (AMD EPYC).", "r²SCAN bands of a wire, in VASP (20 atoms): 1,481 s on 32 vCPUs (AMD EPYC).", "r²SCAN single point of a bulk crystal, in VASP (2 atoms): 67 s on 16 vCPUs (Intel Xeon).", "PBEsol bands of a wire, in VASP, 2 runs (20 atoms): 772 to 974 s each on 32 vCPUs (AMD EPYC, Intel Xeon).", "PBEsol single point of a wire, in VASP, 2 runs (20 atoms): 123 to 194 s each on 32 vCPUs (AMD EPYC).", "PBEsol single point of a bulk crystal, in VASP (2 atoms): 35 s on 16 vCPUs (AMD EPYC).", "RPBE bands of a wire, in VASP, 2 runs (20 atoms): 651 to 842 s each on 32 vCPUs (AMD EPYC, Intel Xeon).", "RPBE single point of a wire, in VASP, 2 runs (20 atoms): 166 to 167 s each on 32 vCPUs (AMD EPYC, Intel Xeon).", "RPBE single point of a bulk crystal, in VASP (2 atoms): 24 s on 16 vCPUs (AMD EPYC).", "PBEsol bands with spin–orbit coupling of a wire, in VASP (20 atoms): 1,316 s on 32 vCPUs (Intel Xeon).", "r²SCAN relaxation and then bands of a wire, in VASP (20 atoms): 4,648 s on 32 vCPUs (Intel Xeon)."]}